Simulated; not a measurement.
{"formula": "Ba2Au4Ge3Si", "space_group": "P-4m2", "property": "band gap", "method": {"name": "HSE06, without phonons or spin–orbit coupling", "program": "dft", "known_error": "In our tests HSE06 closed several narrow gaps, of up to 0.3 eV, and an optical one of 0.75 eV. A zero can also be false where the real crystal has a lower symmetry."}, "structure": {"cell": {"a": 4.605, "c": 10.57}, "sites": [["Ba", "2g", 0, 0.5, 0.2511], ["Au", "1a", 0, 0, 0], ["Au", "1b", 0.5, 0.5, 0], ["Au", "2g", 0, 0.5, 0.6161], ["Ge", "1c", 0.5, 0.5, 0.5], ["Ge", "2g", 0, 0.5, 0.871], ["Si", "1d", 0, 0, 0.5]], "relaxed_in": "r²SCAN", "starting_structure": "a calculated one from the Alexandria database"}, "values": {"band_gap_eV": 0.0, "band_gap_with_spin_orbit_eV": null}, "ground_state": {"method": "r²SCAN", "program": "dft", "energy_above_hull_meV_per_atom": 43, "band_gap_eV": 0.0, "band_gap_with_spin_orbit_eV": 0.0, "magnetic_order": "none"}, "notes_on_the_results": {"notes": ["HSE06 with spin–orbit coupling wasn't run, since so plain a metal would have no gap with it either."]}, "run_times": {"this_property": ["HSE06 single point with band energies (10 atoms, 64 k-points, bands at 8 k-points): 26 s on 16 vCPUs (AMD EPYC)."]}}